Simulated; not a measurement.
{"material": "amorphous B₂Ca₂O₅ on monolayer WSe₂", "family": "amorphous insulators on monolayer channels", "design": {"channel": "WSe2", "host": "B", "guest": "Ca", "share": 0.5, "nitrogen": 0}, "what": "one cell of amorphous B₂Ca₂O₅", "formula": "Ca28B28O70", "method": "Quenched from the melt with the learned potential PET-MAD, which also gave the vibrations, and relaxed with its cell in r²SCAN (our DFT code). The gap with vibrations is from one snapshot, so its difference from the gap at rest is noisy. A gap is at Γ. It passes over one filled level for every 20 anions, and up to as many empty ones that are spread over fewer than ten atoms. The optical permittivity is from r²SCAN in VASP.", "check_against_measurements": {"summary": "This method failed its check, against 20 barriers for holes by photoemission on MoS₂ and WS₂ of one or more layers. A change of insulator was 1.31 eV off (root mean square), where 0.5 was allowed and predicting no change gives 1.28. The values were 1.0 eV off, and the worst, one each of TiO₂ and ZnO, 2.5 eV. Three changes of channel on silica were 0.95 eV off, against 0.57. Six conduction edges by internal photoemission were from 0.4 eV too low to 1.4 eV too high. These figures are from before hydrogen was tethered to the anions in the melt. The channel's gap, which the barrier for electrons subtracts, is unchecked, as are the density, the permittivity and the bonds.", "properties": {}}, "caveats": ["By our own rule, a cell is partly crystallised if its cations' strongest Bragg peak is over half a perfect crystal's. Glassy ones have 0.15 to 0.4 of it, and some lie between.", "The hybrid's gaps of these glasses can miss those of real films by about 2 eV either way. Silica's is 9.9 eV against a measured 8.9 (Afanas'ev and Stesmans, 2000)."], "quench_ps": 14.1, "partly_crystallised": false, "density_g_cm3": 2.231, "optical_permittivity_zz": 2.427, "gap_ev": {"r2scan": 4.199, "hse06": 5.248, "dielectric_dependent_pbe0": 7.474, "dielectric_dependent_pbe0_with_vibrations": 7.288}, "cations": {"B": {"anions_around": 2.964, "median_bond_angstrom": 1.377}, "Ca": {"anions_around": 5.679, "median_bond_angstrom": 2.37}}, "largest_force_left_ev_angstrom": 0.021, "structure_from_learned_potential": {"lattice_angstrom": [[12.476, 0.0, 0.0], [0.0, 12.476, 0.0], [0.0, 0.0, 12.476]], "sites_fractional": [["B", 0.4997, 0.6657, 0.1676], ["O", 0.6162, 0.4799, 0.4396], ["O", 0.8042, 0.6556, 0.777], ["O", 0.3283, 0.1593, 0.9175], ["O", 0.1004, 0.7979, 0.3826], ["B", 0.8458, 0.2906, 0.2155], ["Ca", 0.0936, 0.4512, 0.9383], ["Ca", 0.3722, 0.4906, 0.1674], ["O", 0.355, 0.2103, 0.2245], ["B", 0.3941, 0.8167, 0.448], ["Ca", 0.4759, 0.2783, 0.3381], ["O", 0.6087, 0.9035, 0.2623], ["O", 0.2478, 0.3334, 0.912], ["B", 0.6354, 0.1175, 0.3871], ["O", 0.9043, 0.9904, 0.054], ["B", 0.1865, 0.3292, 0.5854], ["B", 0.0295, 0.3108, 0.161], ["O", 0.7876, 0.2348, 0.2909], ["B", 0.8117, 0.2695, 0.6284], ["B", 0.6568, 0.9338, 0.653], ["B", 0.3536, 0.2133, 0.5574], ["B", 0.7762, 0.5614, 0.824], ["O", 0.0895, 0.639, 0.9815], ["Ca", 0.2543, 0.6556, 0.9088], ["Ca", 0.7286, 0.347, 0.4451], ["O", 0.9497, 0.8888, 0.2073], ["O", 0.3335, 0.9268, 0.7436], ["B", 0.1859, 0.4843, 0.7051], ["Ca", 0.0309, 0.9828, 0.3311], ["O", 0.7316, 0.6991, 0.9868], ["B", 0.5572, 0.9981, 0.2377], ["O", 0.6055, 0.6921, 0.5084], ["Ca", 0.6661, 0.6407, 0.3432], ["O", 0.2851, 0.2835, 0.6155], ["O", 0.8134, 0.2038, 0.7176], ["O", 0.3017, 0.8465, 0.9149], ["O", 0.5986, 0.687, 0.1186], ["Ca", 0.3424, 0.0486, 0.2985], ["B", 0.906, 0.967, 0.9432], ["O", 0.7337, 0.3519, 0.6317], ["Ca", 0.3965, 0.2678, 0.778], ["O", 0.679, 0.5116, 0.7982], ["O", 0.3597, 0.9151, 0.4224], ["Ca", 0.4218, 0.8684, 0.052], ["B", 0.8423, 0.4722, 0.2897], ["O", 0.0674, 0.326, 0.0623], ["O", 0.2734, 0.523, 0.6422], ["O", 0.0824, 0.9507, 0.7108], ["O", 0.6223, 0.823, 0.647], ["O", 0.4306, 0.1718, 0.6247], ["O", 0.4014, 0.6997, 0.133], ["O", 0.1546, 0.5375, 0.7913], ["B", 0.331, 0.837, 0.807], ["Ca", 0.2001, 0.0009, 0.8678], ["O", 0.1391, 0.3922, 0.6654], ["O", 0.5713, 0.2982, 0.1724], ["O", 0.4533, 0.5557, 0.6124], ["O", 0.4133, 0.3687, 0.01], ["Ca", 0.5362, 0.4439, 0.8834], ["O", 0.3445, 0.1888, 0.4528], ["Ca", 0.9383, 0.7194, 0.2625], ["O", 0.9247, 0.1187, 0.3562], ["Ca", 0.6395, 0.5359, 0.6123], ["B", 0.8747, 0.9323, 0.1441], ["Ca", 0.4493, 0.5478, 0.423], ["O", 0.1407, 0.1784, 0.8836], ["Ca", 0.6138, 0.1869, 0.6495], ["Ca", 0.4163, 0.9895, 0.5963], ["O", 0.3558, 0.7206, 0.4143], ["B", 0.2357, 0.2183, 0.9093], ["O", 0.8161, 0.5743, 0.2659], ["O", 0.6548, 0.4173, 0.0326], ["O", 0.2725, 0.4957, 0.0048], ["O", 0.1147, 0.6732, 0.1736], ["O", 0.942, 0.6471, 0.0951], ["O", 0.3618, 0.4237, 0.3278], ["O", 0.3422, 0.7339, 0.7697], ["Ca", 0.7868, 0.5526, 0.0777], ["O", 0.4626, 0.8152, 0.543], ["B", 0.7163, 0.8724, 0.2461], ["B", 0.1975, 0.9924, 0.1478], ["B", 0.0536, 0.6527, 0.086], ["Ca", 0.4311, 0.1864, 0.0753], ["O", 0.5066, 0.5952, 0.251], ["O", 0.844, 0.5083, 0.8967], ["O", 0.5754, 0.8076, 0.9659], ["B", 0.0946, 0.9039, 0.6197], ["Ca", 0.9207, 0.6964, 0.9161], ["O", 0.821, 0.3984, 0.2017], ["B", 0.8217, 0.1368, 0.343], ["O", 0.7604, 0.7896, 0.2966], ["O", 0.6121, 0.2021, 0.4504], ["B", 0.3141, 0.3995, 0.9755], ["O", 0.7666, 0.9327, 0.1667], ["O", 0.0457, 0.9287, 0.5176], ["O", 0.8777, 0.4333, 0.3823], ["B", 0.6147, 0.3589, 0.1053], ["Ca", 0.2342, 0.2967, 0.3282], ["O", 0.4009, 0.4524, 0.768], ["B", 0.5668, 0.7742, 0.5633], ["O", 0.1431, 0.3108, 0.4906], ["O", 0.7376, 0.0747, 0.3779], ["Ca", 0.2472, 0.7617, 0.2566], ["O", 0.5547, 0.0794, 0.3191], ["O", 0.1648, 0.0482, 0.2398], ["Ca", 0.7141, 0.8081, 0.8294], ["O", 0.944, 0.0521, 0.8865], ["Ca", 0.0282, 0.1386, 0.023], ["Ca", 0.985, 0.2909, 0.417], ["Ca", 0.7466, 0.3393, 0.8219], ["O", 0.7475, 0.9486, 0.7097], ["B", 0.3816, 0.5071, 0.6774], ["O", 0.2787, 0.9164, 0.167], ["O", 0.1526, 0.8092, 0.5797], ["B", 0.6344, 0.736, 0.0205], ["B", 0.1014, 0.835, 0.4805], ["O", 0.9281, 0.247, 0.1604], ["O", 0.8775, 0.8713, 0.9015], ["O", 0.5932, 0.0109, 0.6129], ["Ca", 0.9022, 0.0402, 0.7182], ["O", 0.1605, 0.0158, 0.0487], ["O", 0.0712, 0.3321, 0.2571], ["O", 0.5743, 0.2839, 0.8092], ["O", 0.8651, 0.249, 0.538], ["O", 0.4918, 0.0148, 0.154], ["Ca", 0.3084, 0.7004, 0.6052]]}, "structure_after_r2scan": {"lattice_angstrom": [[12.56, -0.108, -0.504], [-0.108, 12.426, -0.274], [-0.504, -0.274, 12.162]], "sites_fractional": [["B", 0.4949, 0.6465, 0.14], ["O", 0.5984, 0.4652, 0.4248], ["O", 0.8163, 0.6583, 0.7866], ["O", 0.317, 0.1504, 0.8936], ["O", 0.0787, 0.7994, 0.3894], ["B", 0.8477, 0.2924, 0.2144], ["Ca", 0.0924, 0.4475, 0.9276], ["Ca", 0.3074, 0.5473, 0.184], ["O", 0.3517, 0.2105, 0.2155], ["B", 0.3875, 0.8164, 0.4503], ["Ca", 0.4779, 0.312, 0.3294], ["O", 0.5955, 0.898, 0.2299], ["O", 0.2359, 0.3234, 0.899], ["B", 0.6354, 0.1203, 0.3773], ["O", 0.9018, 0.0079, 0.075], ["B", 0.198, 0.3234, 0.5757], ["B", 0.02, 0.3188, 0.1591], ["O", 0.7916, 0.2385, 0.2878], ["B", 0.8098, 0.2779, 0.6339], ["B", 0.6628, 0.9327, 0.664], ["B", 0.3637, 0.2186, 0.5526], ["B", 0.7863, 0.5643, 0.8284], ["O", 0.102, 0.6322, 0.9902], ["Ca", 0.2726, 0.6444, 0.9209], ["Ca", 0.7288, 0.3497, 0.4435], ["O", 0.9396, 0.8951, 0.2235], ["O", 0.3206, 0.8933, 0.721], ["B", 0.1902, 0.4864, 0.6968], ["Ca", 0.036, 0.9952, 0.3462], ["O", 0.7483, 0.686, 0.0051], ["B", 0.558, 0.0011, 0.2109], ["O", 0.6002, 0.6849, 0.5024], ["Ca", 0.655, 0.638, 0.3287], ["O", 0.3021, 0.295, 0.6095], ["O", 0.8065, 0.2112, 0.7218], ["O", 0.3108, 0.8494, 0.9107], ["O", 0.6004, 0.6475, 0.1062], ["Ca", 0.3587, 0.0608, 0.3065], ["B", 0.8976, 0.9722, 0.9623], ["O", 0.7323, 0.3593, 0.6317], ["Ca", 0.3999, 0.2777, 0.784], ["O", 0.6837, 0.521, 0.804], ["O", 0.351, 0.9149, 0.4255], ["Ca", 0.4408, 0.8577, 0.0488], ["B", 0.8426, 0.4791, 0.3017], ["O", 0.0569, 0.3333, 0.0607], ["O", 0.2707, 0.5324, 0.6357], ["O", 0.0671, 0.9404, 0.7333], ["O", 0.6304, 0.819, 0.6498], ["O", 0.429, 0.1648, 0.6262], ["O", 0.4083, 0.6718, 0.0724], ["O", 0.1589, 0.5353, 0.7869], ["B", 0.3334, 0.821, 0.8044], ["Ca", 0.2036, 0.9923, 0.8705], ["O", 0.1468, 0.3901, 0.649], ["O", 0.5745, 0.2985, 0.1637], ["O", 0.453, 0.555, 0.6136], ["O", 0.4164, 0.3569, 0.9772], ["Ca", 0.5391, 0.466, 0.8895], ["O", 0.3591, 0.2047, 0.4427], ["Ca", 0.9204, 0.7291, 0.2743], ["O", 0.926, 0.1253, 0.361], ["Ca", 0.6344, 0.5278, 0.613], ["B", 0.8678, 0.9429, 0.1555], ["Ca", 0.4431, 0.5609, 0.4229], ["O", 0.1268, 0.1648, 0.8733], ["Ca", 0.6123, 0.1931, 0.6478], ["Ca", 0.4196, 0.9841, 0.6099], ["O", 0.3371, 0.7221, 0.4162], ["B", 0.2245, 0.209, 0.8897], ["O", 0.8134, 0.5784, 0.2721], ["O", 0.6705, 0.4009, 0.0259], ["O", 0.2723, 0.4788, 0.0093], ["O", 0.1616, 0.661, 0.1828], ["O", 0.9731, 0.6423, 0.1194], ["O", 0.347, 0.4381, 0.3213], ["O", 0.355, 0.7154, 0.7806], ["Ca", 0.812, 0.5371, 0.0786], ["O", 0.468, 0.8157, 0.5394], ["B", 0.7046, 0.8719, 0.2309], ["B", 0.2129, 0.9808, 0.1474], ["B", 0.0812, 0.6446, 0.1005], ["Ca", 0.4248, 0.1869, 0.0643], ["O", 0.4841, 0.616, 0.2448], ["O", 0.8581, 0.5061, 0.8978], ["O", 0.5902, 0.787, 0.9704], ["B", 0.0765, 0.8957, 0.6377], ["Ca", 0.9343, 0.7007, 0.9359], ["O", 0.8291, 0.4015, 0.2089], ["B", 0.823, 0.1415, 0.3413], ["O", 0.745, 0.7897, 0.2855], ["O", 0.612, 0.2043, 0.4436], ["B", 0.3137, 0.3884, 0.9658], ["O", 0.7593, 0.9379, 0.1641], ["O", 0.0349, 0.9316, 0.5313], ["O", 0.8747, 0.4465, 0.4006], ["B", 0.6222, 0.3504, 0.0962], ["Ca", 0.2344, 0.3005, 0.3178], ["O", 0.3958, 0.466, 0.7729], ["B", 0.5692, 0.7699, 0.5612], ["O", 0.151, 0.2832, 0.4811], ["O", 0.7386, 0.0818, 0.3717], ["Ca", 0.2272, 0.8092, 0.2811], ["O", 0.5546, 0.0722, 0.3056], ["O", 0.1763, 0.0075, 0.2519], ["Ca", 0.7211, 0.804, 0.8403], ["O", 0.9247, 0.0524, 0.8979], ["Ca", 0.0344, 0.1399, 0.0244], ["Ca", 0.9844, 0.304, 0.4297], ["Ca", 0.7448, 0.3469, 0.8336], ["O", 0.7565, 0.9474, 0.7238], ["B", 0.3793, 0.5157, 0.6773], ["O", 0.3032, 0.917, 0.1577], ["O", 0.1218, 0.7965, 0.5946], ["B", 0.6465, 0.7117, 0.0244], ["B", 0.0786, 0.8328, 0.4925], ["O", 0.9212, 0.2497, 0.1513], ["O", 0.8762, 0.8683, 0.9322], ["O", 0.5957, 0.0089, 0.6271], ["Ca", 0.9011, 0.0532, 0.7228], ["O", 0.1661, 0.0157, 0.0522], ["O", 0.0619, 0.3422, 0.2618], ["O", 0.5754, 0.3003, 0.8004], ["O", 0.8685, 0.2598, 0.5481], ["O", 0.5055, 0.0279, 0.1177], ["Ca", 0.2943, 0.7127, 0.6099]]}, "run_times": ["r²SCAN and HSE06 on the channel in our DFT code, 2 runs (3 to 12 atoms): 24 to 45 s each on 16 vCPUs (AMD EPYC, Intel Xeon).", "melt, quench and vibrations of the glass with PET-MAD, 6 runs (126 atoms): 2,785 to 2,914 s each on 4 vCPUs (AMD EPYC).", "r²SCAN relaxation of the glass in our DFT code, 6 runs (126 atoms): 351 to 1,269 s each on 16 vCPUs (AMD EPYC).", "levels of the glass in our DFT code, once with HSE06 and twice with dielectric-dependent PBE0, 6 runs (126 atoms): 346 to 601 s each on 16 vCPUs (AMD EPYC, Intel Xeon).", "melt and quench of the film with PET-MAD, 16 runs (156 atoms): 1,121 to 3,226 s each on 4 vCPUs (AMD EPYC, Intel Xeon).", "relaxation of the sheet on the film with PET-MAD and D3, 16 runs (192 atoms): 488 to 885 s each on 4 vCPUs (AMD EPYC).", "r²SCAN+rVV10 relaxation of the stack in our DFT code, 16 runs (192 atoms): 88 to 141 s each on 16 vCPUs (AMD EPYC)."]}